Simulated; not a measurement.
{"formula": "Cs2NaVF6", "space_group": "C2/m", "property": "Bader charges", "method": {"name": "r²SCAN+U (U = 1 eV on V), with Bader's analysis of the density", "program": "our DFT code", "known_error": "In our tests on over 100 crystals, our DFT code's and VASP's mean charges of an element differed by 0.01 e in the median, and by about 0.3 e at most, in perchlorates, where our DFT code's match a calculation with all the electrons."}, "notes": ["A Bader charge is not an oxidation state: in a salt it's usually smaller, and in an alloy it also counts how the atoms share the space.", "Our own script averages the atoms' charges, and gives any maximum of the density on a bond between two like atoms of a non-metal or metalloid to those atoms.", "The remaining notes are on the crystal's structure and ground state.", "In our tests on five chlorides and bromides, the gap in r²SCAN with a U was up to 1.5 eV too narrow. We have tested no fluoride, whose gap may be several eV too narrow.", "r²SCAN+U can choose the wrong magnetic order, or give one to a crystal that really has none.", "With a U, an order of the d orbitals can distort a crystal far more than it really does."], "caution": "The crystal's structure or ground state is in some doubt; see the notes after the results.", "structure": {"cell": {"a": 10.87, "b": 6.248, "c": 10.774, "beta": 109.82}, "sites": [["Cs", "4i", 0.1268, 0, 0.3827], ["Cs", "4i", 0.2837, 0, 0.8468], ["Na", "4i", 0.4034, 0, 0.2103], ["V", "2a", 0, 0, 0], ["V", "2d", 0, 0.5, 0.5], ["F", "4i", 0.1848, 0, 0.1107], ["F", "4i", 0.3954, 0, 0.6167], ["F", "8j", 0.0386, 0.223, 0.891], ["F", "8j", 0.1102, 0.2852, 0.6156]], "relaxed_in": "r²SCAN+U (U = 1 eV on V)", "starting_structure": "a calculated one from the Materials Project"}, "values": {"mean_charges_e": {"Cs": 0.92, "Na": 0.9, "V": 2.1, "F": -0.81}, "mean_basin_volumes_Å3": {"Cs": 32.7, "Na": 8.0, "V": 7.7, "F": 15.2}}, "ground_state": {"method": "r²SCAN+U", "program": "our DFT code", "energy_above_hull_meV_per_atom": 0, "magnetic_order": "ferromagnetic", "kind_of_order_is_decided_in_this_method": false}, "notes_on_the_results": {"notes": ["The remaining notes are on the crystal's structure and ground state.", "The crystal's structure is within 0.1 Å of space group R-3m.", "The crystal's relaxation began in space group R-3m with 20 atoms in the primitive cell, and didn't keep that symmetry.", "The magnetic order is undecided, since the lowest states are too close to rank with confidence."]}, "run_times": {"this_property": ["Our DFT code, r²SCAN+U single point with Bader charges (20 atoms, 144 k-points, spin-polarised): 50 s on 16 vCPUs (AMD EPYC)."]}}